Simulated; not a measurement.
{"formula": "Ba2BiOsO6", "space_group": "R-3", "property": "relaxed structure and formation energy", "method": {"name": "r²SCAN", "program": "dft", "known_error": "On oxides and halides in our tests, it missed measured formation enthalpies by 0.07 eV per atom and volumes by 1% on average. Its competing phases and elements may have used any of our builds. Put on one zero, their energies agreed within 0.13 meV per atom in nine of ten, but about one magnetic run in fifty ended in another state."}, "notes": ["A learned potential took the relaxation's first steps, and DFT finished it. No distortion of lower symmetry was looked for, except any that an order of spins or orbitals brings, so the crystal may be unstable against one.", "The values with spin–orbit coupling rest on a further run, with no atom moved and the spins started along c. All the others leave it out. In our tests on four compounds of Pb, formation energies lay 0.12 eV per atom below measured enthalpies on average without the coupling, and 0.03 below with it.", "The hull is built from a list of measured and predicted phases of these elements, in the same method. Most of those were relaxed by a learned potential and then loosely by DFT, which in a few left the potential's cell as it was.", "In our tests the cohesive energies of 22 transition metals missed by 0.4 eV per atom on average, and a compound carries its elements' errors in proportion.", "Without spin–orbit coupling, which lowers free atoms of Tl, Pb, Bi and Po, the cohesive energy is too high.", "The formation energy is relative to bcc Ba, rhombohedral Bi, hcp Os and O₂ molecules.", "Our list of phases has no other structure of this formula, so none was compared.", "Its gap is called direct or indirect in the zone of the magnetic cell, which is twice as large as the crystal's primitive cell and folds its bands.", "With spin–orbit coupling a gap in r²SCAN is usually too narrow, so it needn't be nearer the real one than the gap without.", "The magnetic orders were compared without spin–orbit coupling, which is strong on Os, and can change which is lowest.", "r²SCAN can choose the wrong magnetic order, or give one to a crystal that really has none."], "caution": "Some of these results are doubtful; see the notes after them.", "values": {"formation_energy_eV_per_atom": -2.051, "energy_above_hull_meV_per_atom": 0, "cohesive_energy_eV_per_atom": 5.2, "band_gap_eV": 1.15, "gap_is_direct": false, "least_direct_gap_eV": 1.43, "density_g_per_cm3": 8.31, "volume_Å3_per_atom": 15.39, "magnetic_order": "antiferromagnetic", "kind_of_order_is_decided_in_this_method": true, "net_moment_μB_per_formula_unit": 0.0, "formation_energy_with_spin_orbit_eV_per_atom": -2.002, "band_gap_with_spin_orbit_eV": 0.76, "dimensions_of_bonding": 3, "is_polar": false, "nearest_neighbours_Å": {"Os–O": 1.97, "Bi–O": 2.31, "Ba–O": 2.77}, "neighbours": {"Ba": "12 O at 2.77 to 3.28 Å [distorted BaO₁₂ cuboctahedron]", "Bi": "6 O at 2.31 Å [BiO₆ octahedron]", "Os": "6 O at 1.97 Å [OsO₆ octahedron]", "O": "1 Os at 1.97 Å, 1 Bi at 2.31 Å (Os–O–Bi 166°) and 4 Ba at 2.77 to 3.28 Å"}, "shortest_distances_of_other_pairs_Å": {"Ba–Os": 3.63, "Ba–Bi": 3.67}, "lowest_mixture_of_other_formulas": [{"formula": "Ba2OsO5", "space_group": "Pnma", "share_of_atoms": 0.55, "formation_energy_eV_per_atom": -2.258, "structure_is_by_analogy": true}, {"formula": "BaBi2O4", "space_group": "C2/m", "share_of_atoms": 0.35, "formation_energy_eV_per_atom": -1.831, "structure_is_by_analogy": true}, {"formula": "Ba2Os3O9", "space_group": "I23", "share_of_atoms": 0.087, "formation_energy_eV_per_atom": -1.839, "structure_is_by_analogy": true}, {"formula": "Os", "share_of_atoms": 0.013}], "energy_above_that_mixture_meV_per_atom": -7}, "structure": {"cell": {"a": 6.042, "c": 14.605}, "sites": [["Ba", "6c", 0, 0, 0.2511], ["Bi", "3a", 0, 0, 0], ["Os", "3b", 0, 0, 0.5], ["O", "18f", 0.0287, 0.4715, 0.2443]], "relaxed_in": "r²SCAN", "before_relaxation": {"source": "a calculated one, made by putting other elements into a structure from the Materials Project or the Crystallography Open Database and relaxing it with the learned potential PET-OMat", "space_group": "R-3", "cell": {"a": 6.11, "c": 14.738}, "sites": [["Ba", "6c", 0, 0, 0.2513], ["Bi", "3a", 0, 0, 0], ["Os", "3b", 0, 0, 0.5], ["O", "18f", 0.0288, 0.4683, 0.2444]]}}, "notes_on_the_results": {"notes": ["Through its 12 O, Ba shares faces with 6 Ba, 4 Bi and 4 Os, and corners with 12 Ba. Through its 6 O, Bi shares faces with 8 Ba, and corners with 6 Os. Through its 6 O, Os shares faces with 8 Ba, and corners with 6 Bi.", "The relaxed crystal is itself among the listed phases, one from our own calculations.", "Without a U, the gap in r²SCAN of a compound with moments on an open d shell can be several times too narrow."]}, "run_times": {"relaxation_and_ground_state": ["r²SCAN single point, 5 runs: from 6 s (10 atoms, 50 k-points, light settings) to 14 s (20 atoms, 25 k-points, spin-polarised, light settings) on 4 vCPUs (Intel Xeon), summing to 53 s.", "r²SCAN single point, 5 runs (spin-polarised): from 8 s (20 atoms, 32 k-points, light settings) to 40 s (20 atoms, 120 k-points) on 16 vCPUs (Intel Xeon), summing to 87 s.", "r²SCAN relaxation (10 atoms, 4×4×4 k-mesh, spin-polarised, 5 steps): 8 s on 16 vCPUs (Intel Xeon).", "r²SCAN single point with band energies, 3 runs (20 atoms, spin-polarised): from 15 s (24 k-points, bands at 11 k-points) to 64 s (120 k-points, bands at 131 k-points) on 16 vCPUs (Intel Xeon), summing to 2.1 min.", "r²SCAN+SOC single point with band energies, 2 runs (20 atoms, 24 k-points): 52 s (bands at 11 k-points) and 84 s (with a search for the band edges over many further k-points) on 16 vCPUs (Intel Xeon).", "Together these used 98 vCPU-minutes."]}}